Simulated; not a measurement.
{"formula": "Ag3(PF6)F2", "space_group": "C222", "property": "refractive index and optical absorption", "method": {"name": "r²SCAN+rVV10 by independent particles, moved to HSE06's gap, without excitons, local fields, phonons or spin–orbit coupling", "program": "dft", "known_error": "In our tests on 54 crystals with direct gaps over 1.2 eV, it missed the refractive index measured below the gap by 3% on average, while Abbe numbers were about a quarter too high, and absorption near the edge was often only half the measured."}, "notes": ["The onsets share the error of HSE06's gap. In our tests on 80 compounds of Cu or Ag, HSE06 missed the measured gap by 0.35 eV on average, and was usually too narrow.", "The remaining notes are on the crystal's structure and ground state.", "r²SCAN+rVV10 puts Cu's and Ag's filled d levels too high, so such a compound's gap is typically 1 to 2 eV too narrow, and can close."], "caution": "Some of these results are doubtful; see the notes after them.", "structure": {"cell": {"a": 5.476, "b": 7.433, "c": 8.818}, "sites": [["Ag", "2a", 0, 0, 0], ["Ag", "4k", 0.25, 0.25, 0.7929], ["P", "2d", 0, 0, 0.5], ["F", "4g", 0, 0.2865, 0], ["F", "4h", 0, 0.2149, 0.5], ["F", "8l", 0.2099, -0.0032, 0.6307]], "relaxed_in": "r²SCAN+rVV10", "starting_structure": "a calculated one from the Alexandria database"}, "values": {"refractive_index_at_long_wavelengths": 1.58, "electronic_permittivity": 2.5, "refractive_index_at_589_nm": 1.6, "refractive_index_at_589_nm_by_polarisation": {"along a": 1.6, "along b": 1.6, "along c": 1.61}, "birefringence_at_long_wavelengths": 0.017, "birefringence_at_589_nm": 0.014, "abbe_number": 30, "onset_of_direct_absorption_at_1_per_μm_eV": 3.35, "onset_above_band_gap_eV": 0.11, "onset_of_direct_absorption_at_10_per_μm_eV": 5.74, "direct_absorption_at_589_nm_per_μm": 0, "efficiency_of_an_ideal_solar_cell_0.5_μm_thick_by_direct_absorption_percent": 1.9}, "ground_state": {"method": "r²SCAN+rVV10", "program": "dft", "energy_above_hull_meV_per_atom": 115, "magnetic_order": "none"}, "notes_on_the_results": {"notes": ["Every transition is moved up by 1.45 eV, which makes the least direct gap 3.24 eV, as in HSE06. That is also its band gap.", "The transition across r²SCAN+rVV10's least direct gap, at Γ, is weak: its Kane energy 2|p|²/m is 0.11 eV, as a mean over polarisations (0.34 along a, 0.00 along b and 0.00 along c). No transition at that point up to 3.0 eV higher has a mean Kane energy of 1 eV.", "Some polarisation reaches 1 per μm at 3.26 eV, and at 4.40 eV all of them do, a spread of 1.13 eV. By axis, it is first reached at 3.26 eV along a, 4.25 eV along b and 4.40 eV along c.", "Up to 10 eV, the mean ε₂, smoothed, has peaks of 1.4 at 7.2 eV, 1.5 at 8.2 eV and 1.4 at 9.7 eV.", "Spin–orbit coupling, which is left out, narrows the band gap by 0.05 eV, and may move the onsets by as much.", "The remaining notes are on the crystal's structure and ground state.", "The crystal's relaxation moved far from the starting structure.", "The crystal's strongest bonds, judged by their lengths, formed layers before its relaxation, and now form a three-dimensional network."]}, "run_times": {"this_property": ["HSE06 single point with band energies (12 atoms, 63 k-points, bands at 7 k-points): 27 s on 16 vCPUs (AMD EPYC).", "r²SCAN+rVV10 single point with independent-particle optics, 2 runs (12 atoms, 108 k-points): 26 s (1 k-point for the optics, 18 empty bands) and 4.1 min (39 empty bands) on 4 vCPUs (AMD EPYC).", "Together these used 25 vCPU-minutes."]}}